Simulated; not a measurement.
{"formula": "Y5Ir2O12", "space_group": "C2/m", "property": "orbital make-up of the electronic states", "method": {"name": "r²SCAN, with Löwdin's projections of the states", "program": "our DFT code", "known_error": "In our tests on 61 crystals, our DFT code and VASP agreed within 0.05 eV on a centre and 1 point on a share nine times in ten, but another choice of orbitals often changes a share by 10 to 60% of itself, and typically moves a centre by 0.1 eV, or by 0.3 for an early metal's d and 0.7 for a metal's p."}, "notes": ["Our DFT code projects the states on free atoms' orbitals, made orthogonal by Löwdin's method, and our own script averages over energy, so counts and shares are approximate.", "A shell's centre is the mean energy of the middle 80% of its filled states, over all its element's atoms, and its marks are the means around their 10% and 90% points. Its count includes its share of the bonds, so a formally empty shell has one too.", "What a shell has below the lowest energy that is counted, as in the 2s bands of N, O and F, is left out, so its count can be short.", "Energies are from the valence-band top, and states are counted down to −12 eV. A shell may have gaps between its marks, so its centre is a mean and needn't be a level. Weight in a distant band can pull a mark far out, and the centre too.", "The shares of the highest filled and the lowest empty state are means over any states that are degenerate with them. Those within 0.3 eV can differ, since a flatter band nearby can outweigh that state.", "The rest of the states lies in shells that aren't named, such as most elements' outer s, or in no orbital, as between the atoms. Most metals' empty p shells aren't projected on, so their neighbours' counts and shares take in part of that weight.", "The d shell of Y is wide enough to take in part of the neighbours' states, so its weight in the filled states can be too high.", "These states are calculated without spin–orbit coupling, which would split Ir 5d, and could mix or swap the make-up of the band edges.", "The remaining notes are on the crystal's structure and ground state.", "The ground state's band edges weren't searched for again with spin–orbit coupling, so its gap with that may be too wide. The ground state's two gaps alone don't show whether spin–orbit coupling has inverted the bands.", "The magnetic orders were compared without spin–orbit coupling, which is strong on Ir, and can change which is lowest.", "r²SCAN can choose the wrong magnetic order, or give one to a crystal that really has none."], "caution": "The crystal's structure or ground state is in some doubt; see the notes after the results.", "values": {"filled_shells": {"Y 4d": {"electrons_per_atom": 1.1, "centre_eV": -3.71, "lower_mark_eV": -6.2, "upper_mark_eV": -2.1}, "Ir 5d": {"electrons_per_atom": 6.5, "centre_eV": -4.13, "lower_mark_eV": -7.4, "upper_mark_eV": -0.6}, "O 2p": {"electrons_per_atom": 4.9, "centre_eV": -3.65, "lower_mark_eV": -6.6, "upper_mark_eV": -1.8}}, "shares_within_0.3_eV_of_the_valence_band_top_percent": {"Ir 5d": 56, "O 2p": 38, "Y 4d": 5, "the rest": 2}, "shares_within_0.3_eV_of_the_conduction_band_bottom_percent": {"Ir 5d": 57, "O 2p": 37, "Y 4d": 3, "the rest": 3}, "shares_of_the_highest_filled_state_percent": {"Ir 5d": 55, "O 2p": 39, "Y 4d": 4, "the rest": 2}, "shares_of_the_lowest_empty_state_percent": {"Ir 5d": 58, "O 2p": 34, "Y 4d": 5, "the rest": 3}}, "structure": {"cell": {"a": 12.3, "b": 5.954, "c": 7.185, "beta": 107.09}, "sites": [["Y", "2a", 0, 0, 0], ["Y", "4i", 0.3008, 0, 0.1389], ["Y", "4i", 0.3073, 0, 0.6694], ["Ir", "4h", 0, 0.2477, 0.5], ["O", "4i", 0.0001, 0, 0.32], ["O", "4i", 0.4999, 0, 0.6864], ["O", "8j", 0.152, 0.2492, 0.0735], ["O", "8j", 0.1656, 0.2655, 0.5844]], "relaxed_in": "r²SCAN", "starting_structure": "a calculated one from the Alexandria database"}, "ground_state": {"method": "r²SCAN", "program": "our DFT code", "energy_above_hull_meV_per_atom": 9, "magnetic_order": "antiferromagnetic"}, "notes_on_the_results": {"notes": ["The remaining notes are on the crystal's structure and ground state.", "Without a U, the gap in r²SCAN of a compound with moments on an open d shell can be several times too narrow."]}, "run_times": {"this_property": ["Our DFT code, r²SCAN single point with density of states (38 atoms, 80 k-points, 378-point k-mesh for the density of states, spin-polarised): 2.5 min on 16 vCPUs (AMD EPYC)."]}}